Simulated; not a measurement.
{"formula": "YFeCo2", "space_group": "R-3m", "property": "electric field gradients and quadrupole couplings", "method": {"name": "r²SCAN", "program": "dft", "known_error": "In our tests on 74 crystals, none a known magnet or with a U, 83 quadrupole couplings lay typically 10% from the measured ones, but small ones can be far off, and in four salts with nearly degenerate d orbitals Fe's Mössbauer splittings were mostly 1.6 to 3 times too large."}, "notes": ["The gradients are for atoms at rest. Vzz is the tensor's principal value of largest size. A coupling is the size of eQVzz/h, for the isotope's tabulated quadrupole moment Q (Stone, IAEA, INDC(NDS)-0833, 2021). A site's number counts its element's sites in the structure's order.", "The gradients are those of the magnetic state, whose order, uneven filling of the orbitals or slight distortion can give a site a gradient or an asymmetry that the structure's symmetry forbids. Where it makes a site's atoms differ, the largest is given. An NQR line leaves out the hyperfine field of that order, which would split it.", "The remaining notes are on the crystal's structure and ground state.", "r²SCAN puts the magnetic metals Cr, Fe and Co too low in energy beside many of their compounds, so one that has been made can seem unstable, most of all where that element is among its competing phases.", "r²SCAN can give a metal moments that are too large, or that the real one lacks, and can choose the wrong order."], "caution": "Some of these results are doubtful; see the notes after them.", "structure": {"cell": {"a": 5.132, "c": 23.545}, "sites": [["Y", "3a", 0, 0, 0], ["Y", "6c", 0, 0, 0.142], ["Fe", "3b", 0, 0, 0.5], ["Fe", "6c", 0, 0, 0.3331], ["Co", "18h", 0.167, 0.833, 0.2519]], "relaxed_in": "r²SCAN", "starting_structure": "a calculated one from the Open Quantum Materials Database"}, "values": {"sites": {"Y1": {"Vzz_1e21_V_per_m2": 8.32, "asymmetry": 0.0}, "Y2": {"Vzz_1e21_V_per_m2": 1.78, "asymmetry": 0.0}, "Fe1": {"Vzz_1e21_V_per_m2": -2.67, "asymmetry": 0.0}, "Fe2": {"Vzz_1e21_V_per_m2": -5.34, "asymmetry": 0.0}, "Co": {"Vzz_1e21_V_per_m2": 4.68, "asymmetry": 0.4, "Vzz_axis": "at right angles to c", "isotope": "59Co", "quadrupole_coupling_size_MHz": 47.5, "highest_NQR_line_MHz": 10.0}}}, "ground_state": {"method": "r²SCAN", "program": "dft", "energy_above_hull_meV_per_atom": 49, "magnetic_order": "ferromagnetic"}, "notes_on_the_results": {"notes": ["By Löwdin's projections, Co's d orbitals hold 7.81 electrons, and dxy + dx²−y² − (dxz + dyz)/2 − dz² is +0.02, with z along the axis of Vzz. These counts move charge from anions to cations, so they compare only between sites with like neighbours, and to about 0.03 electron. A positive imbalance makes Vzz more positive, but uneven p orbitals, which aren't counted, often outweigh it.", "At Y1, Y2, Fe1 and Fe2, a coarser mesh of k-points may change the gradient by up to a quarter, or by 0.04 × 10²¹ V/m² where it is small."]}, "run_times": {"this_property": ["r²SCAN single point with electric field gradients, 2 runs (12 atoms, spin-polarised): 39 s (500 k-points) and 68 s (1,323 k-points) on 16 vCPUs (Intel Xeon).", "r²SCAN single point (12 atoms, 500 k-points, spin-polarised): 44 s on 16 vCPUs (Intel Xeon).", "Together these used 40 vCPU-minutes."]}}